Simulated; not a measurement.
{"formula": "ZrCuSn", "space_group": "Pnma", "property": "pair of antisites", "of": {"defect": "Cu and Sn on each other's sites", "charge": 0}, "method": {"name": "r²SCAN supercell, relaxed in a fixed cell", "program": "dft", "known_error": "It wasn't checked against measurement; in our tests larger cells changed it by up to 0.52 eV, and may change it by more where the two atoms aren't neighbours or leave their sites."}, "notes": ["Two nearby atoms of unlike elements, from among Cu, Sn and Zr, were exchanged in a supercell of 48 atoms that repeats every 10.2 Å, and all atoms were relaxed in the fixed cell.", "The values leave out spin–orbit coupling."], "caution": "The crystal's structure or ground state is in some doubt; see the notes after the results.", "structure": {"cell": {"a": 6.693, "b": 4.332, "c": 7.711}, "sites": [["Zr", "4c", 0.0006, 0.25, 0.2129], ["Cu", "4c", 0.3065, 0.25, 0.9129], ["Sn", "4c", 0.2191, 0.25, 0.5871]], "relaxed_in": "r²SCAN", "starting_structure": "a calculated one from the Materials Project"}, "values": {"energy_to_exchange_two_nearby_atoms_eV": 1.65}, "ground_state": {"method": "r²SCAN", "program": "dft", "energy_above_hull_meV_per_atom": 0, "magnetic_order": "none"}, "notes_on_the_results": {"notes": ["The cheapest pair is Cu–Sn (2.55 Å), whose exchange takes 1.65 eV.", "The mean distance to the atoms that were nearest to each site goes from 2.61 to 2.81 Å with Sn on Cu's site (3 Sn and 1 Cu, which end at 2.50 to 3.07 Å) and from 2.61 to 2.48 Å with Cu on Sn's site (1 Sn and 3 Cu, which end at 2.40 to 2.61 Å). Those atoms are each site's nearest before the swap, and needn't be so afterwards.", "A learned potential (PET-OMat) gave DFT its first guesses, and found no other low minimum by pushing the atoms around this pair, leaving aside any in which it goes back. Also relaxed: Cu–Sn (2.58 Å), 0.03 eV higher; Cu–Sn (2.76 Å), 0.45 eV higher. Part of that comparison is only on the relaxation's coarser k-points. Further pairs were relaxed only with that potential, which puts Cu–Zr (2.96 Å), Cu–Zr (3.14 Å), Cu–Zr (3.09 Å) and 5 more higher, though it can misrank them.", "The remaining notes are on the crystal's structure and ground state.", "Learned potentials relaxed some other structures of this formula and put them higher, and DFT didn't calculate them, so one may still be lower."]}, "run_times": {"this_property": ["The learned potential PET-OMat, relaxations of a supercell with an antisite pair (48 atoms, 11 defect positions): 32 s on 16 vCPUs (AMD EPYC).", "r²SCAN relaxation in a fixed cell, 4 runs (48 atoms, 16 k-points): from 23 s (4 steps) to 1.8 min (6 steps) on 16 vCPUs, summing to 3.9 min.", "r²SCAN single point, 9 runs: from 29 s (12 atoms, 768 k-points) to 6.0 min (48 atoms, 192 k-points) on 16 vCPUs, summing to 20 min.", "r²SCAN single point (12 atoms, 64 k-points): 17 s on 4 vCPUs (Intel Xeon).", "Together these used 6.6 vCPU-hours.", "Its runs, timed or not, include those on the perfect crystal."]}}